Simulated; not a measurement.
{"fragment": "cyclo[CH2CHCHCHCHCH]", "formula": "C6H7", "face": "β-Mo₂N(001)", "about": "Part of a network of reactions for the thermal atomic layer deposition of Mo2N on itself. The slab was cut from the crystal at rev-vdW-DF2's lattice (a = 4.244, c = 7.987 Å), and is 10.3 Å thick, with its lowest 67% of atoms held and Mo and N outermost. In rev-vdW-DF2 it had the lowest surface energy of 12 endings with the film's own formula, of 8 low-index faces that aren't polar, each in its smallest cell. In rev-vdW-DF2's tests of this slab with Cl, CO and an adatom, a finer k-mesh than the energies' moved an energy of adsorption by up to 0.03 eV (1.3%), a wider cell (where the site was the same) by 0.01 eV (0.4%), and more held layers by 0.01 eV (0.6%), where the percentages are of those energies' mean size. In rev-vdW-DF2 3.5% of the bulk crystal's phonon modes are imaginary, down to 125i cm⁻¹, so it may distort, though this slab didn't. By that functional's static energies this ending would take up more N wherever the film is stable, so a lone fragment here binds to a face that would probably be partly covered. Vibrations are taken on a rigid slab, so by the reduced mass the stretch of a bond to one of its N, other than H's, can be a quarter or more too low. The film is taken to be this form of the crystal, though it may grow in another, or be amorphous.", "method": "Plane-wave PAW DFT. rev-vdW-DF2 made the structures and vibrations, from starts that learned potentials proposed, and r²SCAN+rVV10, optB88-vdW and RPBE are single points on those structures. optB88-vdW is close kin to rev-vdW-DF2, so their agreement shows little, and RPBE has no dispersion, so it binds large fragments too weakly. A star marks what is adsorbed. Each fragment is alone in its cell on a clean face, where a film that grows is crowded and rough. Energies are electronic, with no zero-point energy unless they say so. The slab is Mo72N36, with its lowest 72 atoms held, in a cell of 1.08 nm² by 27.5 Å, with a dipole correction. Its k-mesh is 2×2 shifted for structures and 3×3 shifted for energies, which are extrapolated from a Gaussian smearing of 0.2 eV. Each energy had a search for lower electronic states. rev-vdW-DF2's also tested for a magnet, and the other methods have spin only where it found one. Free molecules and solids were relaxed in rev-vdW-DF2 too, in cells and meshes of their own, and each method has one cutoff for them and the slab. Atoms count as bonded within 1.22 times the sum of their covalent radii plus 0.1 Å, and hollows of different stacking aren't told apart. Wavenumbers are with the slab held still, so by the reduced mass the stretch of a bond to one of its atoms is too low, by up to about half where that atom is much the lighter.", "search": "The learned potential PET-MAD relaxed 112 starts, which were made by docking it at random sites. It then tried 96 changes to the lowest. Another learned potential relaxed 144 more starts. DFT relaxed 5 of the proposed structures.", "known_errors": ["Against 9 binding energies of H, O and small molecules on Ru, Rh and Ir, derived from measurements, the mean absolute error was 0.33 eV (29% of the mean size) in rev-vdW-DF2, 0.49 (43%) in r²SCAN+rVV10, 0.33 (29%) in optB88-vdW and 0.29 (25%) in RPBE. In rev-vdW-DF2, all of them were too strong. RPBE's error is mostly that of NH₃ and two alkanes, which it binds too weakly or not at all. In rev-vdW-DF2, 7 differences between them of over 0.2 eV (0.61 on average) were 25% off, and 100% had the right sign. So rev-vdW-DF2 missed our pass mark (0.2 eV and 25%, with differences under 50% off and 85% right in sign). Trends between faces are barely tested. No measured case had a halogen, a precursor or a large ligand, or was on Mo or a compound.", "A random 75 early fragments were searched again, about three times as hard and from another seed. In rev-vdW-DF2 that found a state over 0.1 eV lower (3% of a mean formation energy) in 6 of them, by at most 0.8 eV. The larger ones among them had had about 50 to 65 starts on PET-MAD, where later ones have 112."], "first_starts_that_became_something_else_on_PET-MAD": {"cyclo[CCHCH2CHCHCH]* + H*": 6, "cyclo[CCHCHCH2CHCH]* + H*": 5, "cyclo[CCH2CHCHCHCH]* + H*": 3, "[CH]1[CH][CH]2[CH][CH]2[CH2]1*": 2}, "formation_energy_eV": {"reaction": "6 CH4(g) → cyclo[CH2CHCHCHCHCH]* + 8.5 H2(g)", "rev-vdW-DF2": 4.04, "r²SCAN+rVV10": 4.6, "optB88-vdW": 4.03, "RPBE": 6.43, "range": "2.40 eV, 50% of their mean size (0.57 eV without RPBE)", "signs": "agree"}, "in_rev-vdW-DF2": {"bonded": "C to 1 Mo (×6); H to 1 Mo", "bonds_to_the_slab_Å": {"C1–Mo(s)": [2.23], "C3–Mo(s)": [2.52], "C5–Mo(s)": [2.39], "C7–Mo(s)": [2.69], "H8–Mo(s)": [1.99], "C10–Mo(s)": [2.38], "C12–Mo(s)": [2.52]}, "own_bonds_Å": {"C1–C3": 1.46, "C3–C5": 1.42, "C5–C7": 1.52, "C7–H8": 1.15, "C7–C10": 1.52, "C1–C12": 1.46, "C10–C12": 1.42}, "bader_charge_e": -0.75, "bader_charges_e": {"C1": -0.19, "C3": -0.14, "C5": -0.18, "C7": 0.02, "C10": -0.18, "C12": -0.14}, "work_function_eV": {"clean": 4.15, "with_it": 3.62}, "d_band_centre_of_the_bonded_atoms_when_clean_eV": -0.3, "largest_move_of_a_slab_atom_Å": 0.39, "wavenumbers_cm-1": "96 115 131 241 269 333 425 437 540 558 580 702 704 720 806 829 833 888 894 929 970 1001 1075 1125 1133 1236 1288 1348 1357 1398 1439 1538 2427 2859 3027 3041 3042 3067 3070", "poses_and_their_eV_above_it_on_the_structures_mesh": [["C to 1 Mo (×6); H to 1 Mo", 0.0], ["C to 1 Mo (×5); H to 1 Mo; C to 2 Mo", 0.14], ["C to 2 Mo (×2); H to 1 Mo (×2); C to 1 Mo (×3)", 0.35], ["C to 1 Mo (×4); C to 2 Mo", 0.39]], "structure_Å": "C1 0.00 0.00 1.86; H2 -0.71 0.71 2.29; C3 1.41 0.36 1.96; H4 1.64 1.38 2.28; C5 2.44 -0.61 1.98; H6 3.38 -0.32 2.46; C7 2.07 -2.08 2.15; H8 2.77 -2.79 1.59; H9 2.38 -2.39 3.16; C10 0.60 -2.45 1.98; H11 0.30 -3.38 2.47; C12 -0.37 -1.41 1.96; H13 -1.39 -1.63 2.28; Mo(s) -0.30 0.29 -0.34; Mo(s) 2.70 0.33 -0.20; Mo(s) 2.70 -2.70 -0.40; Mo(s) -0.33 -2.70 -0.20"}, "run_times": ["a search for a fragment's poses with the learned potential PET-MAD (121 atoms): 743 s on 16 vCPUs (AMD EPYC).", "relaxations with a learned potential, and not DFT (121 atoms): 22 s on one shared H100.", "rev-vdW-DF2 relaxation of a slab, 6 runs (108 to 121 atoms): 56 to 579 s each on 16 vCPUs (AMD EPYC, Intel Xeon).", "rev-vdW-DF2 single point on a slab, with a search for lower electronic states, 3 runs (108 to 121 atoms): 31 to 1,487 s each on 16 vCPUs (AMD EPYC, Intel Xeon).", "r²SCAN+rVV10 single point on a slab, with a search for lower electronic states, 2 runs (108 to 121 atoms): 227 to 744 s each on 16 vCPUs (AMD EPYC, Intel Xeon).", "optB88-vdW single point on a slab, with a search for lower electronic states, 2 runs (108 to 121 atoms): 95 to 101 s each on 16 vCPUs (AMD EPYC, Intel Xeon).", "RPBE single point on a slab, with a search for lower electronic states, 2 runs (108 to 121 atoms): 59 to 122 s each on 16 vCPUs (AMD EPYC, Intel Xeon).", "rev-vdW-DF2 force constants of an adsorbate by finite differences in the DFT code, 3 runs (121 atoms): 639 to 786 s each on 16 vCPUs (AMD EPYC, Intel Xeon)."]}